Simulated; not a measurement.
{"formula": "CaZr(BO3)2", "space_group": "R-3", "property": "band gap", "method": {"name": "HSE06, without phonons or spin–orbit coupling, but for the values that name the coupling", "program": "dft"}, "notes": ["Coordinates of k are in the reciprocal axes of the conventional cell."], "structure": {"cell": {"a": 4.938, "c": 16.123}, "sites": [["Ca", "3a", 0, 0, 0], ["Zr", "3b", 0, 0, 0.5], ["B", "6c", 0, 0, 0.2436], ["O", "18f", 0.0331, 0.2937, 0.2441]], "relaxed_in": "r²SCAN", "starting_structure": "a calculated one, made by putting other elements into a structure from the Materials Project or the Crystallography Open Database and relaxing it with the learned potential PET-OMat"}, "values": {"band_gap_eV": 6.29, "gap_type": "direct", "valence_top_at": "zone-boundary point k = (0, 0.5, 1)", "conduction_bottom_at": "zone-boundary point k = (0, 0.5, 1)", "least_direct_gap_eV": 6.29, "band_gap_with_spin_orbit_eV": 6.29}, "ground_state": {"method": "r²SCAN", "program": "dft", "energy_above_hull_meV_per_atom": 9, "band_gap_eV": 5.05, "magnetic_order": "none"}, "notes_on_the_results": {"notes": ["Spin–orbit coupling doesn't change the gap in r²SCAN on this structure, and so is taken not to change HSE06's."], "on_the_method": {"known_error": "In our tests on 19 crystals other than halides to which it gave over 6 eV, HSE06 missed the measured gap, mostly an edge of absorption, by 0.65 eV on average, and was usually too narrow."}}, "run_times": {"this_property": ["HSE06 single point (10 atoms, 4×4×4 k-mesh): 8 s on 16 vCPUs (AMD EPYC).", "r²SCAN+SOC single point with band energies (10 atoms, 98 k-points, with a search for the band edges over many further k-points): 8 s on 16 vCPUs (AMD EPYC).", "Together these used 4.3 vCPU-minutes.", "Of these, the runs added for a study of the band edges with spin–orbit coupling (methods run: r²SCAN+SOC) used 2.1 vCPU-minutes.", "A calculation may also rest on runs that weren't added for it."]}}